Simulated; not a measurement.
{"formula": "MgNiCu2", "space_group": "P4/mmm", "property": "optical response and colour of a metal", "method": {"name": "r²SCAN", "program": "dft", "known_error": "In our tests on 21 metals, its reflectance near 633 nm missed the measured one by 4 percentage points in the median, but by 19 to 28 in copper, TiN and AuAl₂, and in an earlier test by 38 in VN."}, "notes": ["The spectrum is that of independent particles, without local fields or spin–orbit coupling. The free electrons' damping isn't calculated, but taken as 0.1 eV. The transitions between bands are smeared by 0.1 eV, and their lifetimes, which would smooth peaks and dips, are left out.", "A reflectance is a flat surface's at normal incidence, and the colour is that of its mirror reflection in daylight. They and ε are means over polarisations. The film is free-standing and has that mean ε, and the sunlight is AM1.5G. The sphere is far smaller than the wavelength, and a value for a range is a mean over photon energy.", "r²SCAN puts the filled d bands of Cu too high, so any transitions from them begin too low, in a true metal by some tenths of an eV.", "The lowest plasmon is taken as the first energy at which ε₁ rises through zero with an ε₂ under 2, or under 5 if that zero is sharp. The strongest peak of energy loss can lie far higher. Over 8 eV ε₁ often grazes zero, so the plasmon can be many eV wide, and another zero could have counted. Its energy hasn't been tested against measurement."], "structure": {"cell": {"a": 3.644, "c": 3.719}, "sites": [["Mg", "1a", 0, 0, 0], ["Ni", "1c", 0.5, 0.5, 0], ["Cu", "2e", 0, 0.5, 0.5]], "relaxed_in": "r²SCAN", "starting_structure": "a calculated one from the Alexandria database"}, "values": {"unscreened_plasma_energy_of_free_electrons_eV": 5.57, "least_unscreened_plasma_energy_over_polarisations_eV": 4.34, "polarisation_of_plasmon_and_onset": "across c", "lowest_plasmon_eV": 10.02, "interband_onset_eV": null, "reflectance_percent": {"450 nm": 60, "550 nm": 63, "633 nm": 61, "650 nm": 62}, "permittivity_at_633_nm": {"ε1": -6.2, "ε2": 19}, "interband_ε2": {"0.5 eV": 49, "0.75 eV": 43, "1 eV": 35, "1.25 eV": 28, "1.5 eV": 23, "2 eV": 19, "3 eV": 9.3, "5 eV": 7.0}, "plasmonic_quality_−ε1/ε2_at_633_nm": 0.32, "colour_CIELAB": {"L*": 83, "a*": -3, "b*": 1, "C*": 3}, "sunlight_absorbed_by_an_opaque_piece_percent": 34, "daylight_through_a_10_nm_film_percent": 22, "width_of_hyperbolic_range_eV": 0.0, "absorption_of_a_small_sphere_in_water_um2_per_um3": {"400 to 700 nm": 18, "700 to 1350 nm": 4.7}, "mean_interband_ε2_from_800_to_2500_nm": 34}, "ground_state": {"method": "r²SCAN", "program": "dft", "energy_above_hull_meV_per_atom": 53, "magnetic_order": "none"}, "notes_on_the_results": {"notes": ["The free electrons' plasma energy is 5.57 eV (6.1 across c and 4.3 along c). The plasmon is given for light polarised across c, where the crystal conducts best. With the transitions between bands, the lowest plasmon lies at 10.02 eV, where that polarisation's ε₁ rises through zero and ε₂, with the free electrons' part, is 1.5.", "For light polarised across c, the ε₂ of the transitions between bands is already over 1 at 0.3 eV, the lowest energy that is looked at, so no onset is given. A clear window, in which it stays under 1 just above the plasmon, is looked for only where the plasmon lies under 5 eV.", "At 633 nm, depending on the polarisation, it reflects 64% across c and 55% along c, a contrast of 8 points by the unrounded values.", "The absorption of a small sphere of it in water has no strong, clear peak between 0.5 and 5 eV, but rises to 77 μm² per μm³ by 5 eV. The sphere's plasmon needs ε₁ near −3.5 and a small ε₂.", "From 0.55 eV to 0.88 eV, ε₁ is negative for one polarisation and positive for another, and that is the widest of several such stretches. But to count as hyperbolic it has to be larger in size than ε₂ in both, and no such range is 0.05 eV wide. Within that stretch it comes nearest at 0.64 eV, where ε is −82 + 54i across c and 13 + 50i along c."]}, "run_times": {"this_property": ["r²SCAN single point with independent-particle optics (4 atoms, 1,152 k-points, 288-point k-mesh for the optics, 57 bands, k·p interpolation between the k-points): 31 s on 4 vCPUs (AMD EPYC)."]}}